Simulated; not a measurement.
{"formula": "Ca3(BO3)P", "space_group": "P6_3/mmc", "property": "effective masses", "method": {"name": "r²SCAN without spin–orbit coupling or phonons, as the bare bands' conductivity masses, averaged over each edge's carriers at 300 K", "program": "The DFT code and BoltzTraP2 26.3.1", "known_error": "In our tests against HSE06 with spin–orbit coupling, r²SCAN's mean masses were 8% off for the electrons of 12 semiconductors and 13% off for the holes of nine, which were mostly too light."}, "notes": ["A carrier's mass is the harmonic mean over directions.", "The distance to the next band is the least at one k-point, among the states within 0.1 eV of the edge.", "The remaining notes are on the crystal's structure and ground state.", "The gap in r²SCAN is typically 20 to 30% too narrow, by our tests."], "caution": "Some of these results are doubtful; see the notes after them.", "structure": {"cell": {"a": 5.052, "c": 11.87}, "sites": [["Ca", "2b", 0, 0, 0.25], ["Ca", "4f", "1/3", "2/3", 0.6029], ["B", "2c", "1/3", "2/3", 0.25], ["P", "2a", 0, 0, 0], ["O", "6h", 0.4895, 0.979, 0.25]], "relaxed_in": "r²SCAN", "starting_structure": "a calculated one, made by putting other elements into a structure from the Materials Project or the Crystallography Open Database and relaxing it with the learned potential PET-OMat"}, "values": {"electron_mass_mₑ": 0.97, "electron_masses_by_direction_mₑ": {"in the ab plane": 0.76, "along c": 2.3}, "electron_density_of_states_mass_mₑ": 2.4, "effective_density_of_conduction_states_at_300_K_per_cm3": 9.3e+19, "conduction_bottom_at": "M", "distance_to_the_next_conduction_band_eV": 0.01, "hole_mass_mₑ": 1.7, "hole_masses_by_direction_mₑ": {"in the ab plane": 43, "along c": 0.57}, "hole_density_of_states_mass_mₑ": 13, "effective_density_of_valence_states_at_300_K_per_cm3": 1.1e+21, "valence_top_at": "M", "distance_to_the_next_valence_band_eV": 0.0}, "ground_state": {"method": "r²SCAN", "program": "dft", "energy_above_hull_meV_per_atom": 0, "magnetic_order": "none"}, "notes_on_the_results": {"notes": ["HSE06 puts the conduction bottom at Γ, so the electrons' masses may differ from these.", "HSE06 puts the valence top at Γ, so the holes' masses may differ from these."]}, "run_times": {"this_property": ["r²SCAN single point with band energies (16 atoms, 50 k-points, bands at 30 k-points): 15 s on 4 vCPUs (AMD EPYC).", "r²SCAN single point with band energies, 4 runs (16 atoms, 50 k-points): from 11 s (bands at 243 k-points) to 22 s (bands at 320 k-points) on 16 vCPUs (AMD EPYC), summing to 67 s.", "BoltzTraP2, band interpolation and Boltzmann transport (16 atoms, 8 bands, 392 irreducible k-points): 7 s on 4 vCPUs (AMD EPYC).", "Together these used 19 vCPU-minutes."]}}